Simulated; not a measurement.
{"fragment": "Co(EtCp)", "formula": "CoC7H9", "abbreviations": {"EtCp": "ethylcyclopentadienyl, C7H9"}, "face": "CoAl(110)", "about": "Part of a network of reactions for the thermal atomic layer deposition of CoAl on itself. The slab was cut from the crystal at rev-vdW-DF2's lattice (a = 2.839 Å), and is 6.2 Å thick, with its lowest 50% of atoms held and Al and Co outermost. It's the face that NiAl and RhAl have lowest in rev-vdW-DF2, and its surface energy is 5% above that of CoAl's own lowest, (210), at the middle of the film's range of chemical potentials. In rev-vdW-DF2's tests of this slab with Cl, CO and an adatom, a finer k-mesh than the energies' moved an energy of adsorption by up to 0.02 eV (0.8%), a wider cell (where the site was the same) by 0.006 eV (0.3%), and more held layers by 0.04 eV (1.9%), where the percentages are of those energies' mean size. The clean slab has no moment in rev-vdW-DF2, but r²SCAN+rVV10 has a magnetic state that is 41 meV an atom lower, which isn't used.", "method": "Plane-wave PAW DFT. rev-vdW-DF2 made the structures and vibrations, from starts that learned potentials proposed, and r²SCAN+rVV10, optB88-vdW and RPBE are single points on those structures. optB88-vdW is close kin to rev-vdW-DF2, so their agreement shows little, and RPBE has no dispersion, so it binds large fragments too weakly. A star marks what is adsorbed. Each fragment is alone in its cell on a clean face, where a film that grows is crowded and rough. Energies are electronic, with no zero-point energy unless they say so. The slab is Al32Co32, with its lowest 32 atoms held, in a cell of 0.91 nm² by 25 Å, with a dipole correction. Its k-mesh is 2×2 shifted for structures and 3×3 shifted for energies, which are extrapolated from a Gaussian smearing of 0.2 eV. Each energy had a search for lower electronic states. rev-vdW-DF2's also tested for a magnet, and the other methods have spin only where it found one. Free molecules and solids were relaxed in rev-vdW-DF2 too, in cells and meshes of their own, and each method has one cutoff for them and the slab. Atoms count as bonded within 1.22 times the sum of their covalent radii plus 0.1 Å, and hollows of different stacking aren't told apart. Wavenumbers are with the slab held still, so by the reduced mass the stretch of a bond to one of its atoms is too low, by up to about half where that atom is much the lighter.", "search": "The learned potential PET-MAD relaxed 112 starts, which were made by docking it at random sites. It then tried 96 changes to the lowest. Another learned potential relaxed 144 more starts. DFT relaxed 5 of the proposed structures.", "known_errors": ["Against 9 binding energies of H, O and small molecules on Ru, Rh and Ir, derived from measurements, the mean absolute error was 0.33 eV (29% of the mean size) in rev-vdW-DF2, 0.49 (43%) in r²SCAN+rVV10, 0.33 (29%) in optB88-vdW and 0.29 (25%) in RPBE. In rev-vdW-DF2, all of them were too strong. RPBE's error is mostly that of NH₃ and two alkanes, which it binds too weakly or not at all. In rev-vdW-DF2, 7 differences between them of over 0.2 eV (0.61 on average) were 25% off, and 100% had the right sign. So rev-vdW-DF2 missed our pass mark (0.2 eV and 25%, with differences under 50% off and 85% right in sign). Trends between faces are barely tested. No measured case had a halogen, a precursor or a large ligand, or was on Mo or a compound.", "In all 26 whole reactions that were checked against tabulated enthalpies (of metal halides, carbonyls and RuO₄), all four methods put the way from the gaseous precursor to the film too far uphill, by a mean 1.6 to 1.9 eV a molecule (47% to 57% of the mean size). Their spread doesn't show this error, and how it's shared among the steps is unknown.", "A random 75 early fragments were searched again, about three times as hard and from another seed. In rev-vdW-DF2 that found a state over 0.1 eV lower (3% of a mean formation energy) in 6 of them, by at most 0.8 eV. The larger ones among them had had about 50 to 65 starts on PET-MAD, where later ones have 112."], "formation_energy_eV": {"reaction": "Co(solid) + 7 CH4(g) → Co(EtCp)* + 9.5 H2(g)", "rev-vdW-DF2": 5.85, "r²SCAN+rVV10": 6.85, "optB88-vdW": 5.79, "RPBE": 7.56, "range": "1.77 eV, 27% of their mean size (1.06 eV without RPBE)", "signs": "agree"}, "in_rev-vdW-DF2": {"bonded": "Co to 2 Al and 2 Co", "bonds_to_the_slab_Å": {"Co1–Co(s)": [2.26, 2.29], "Co1–Al(s)": [2.56, 2.57]}, "own_bonds_Å": {"C2–C6": 1.53, "Co1–C9": 2.13, "C6–C9": 1.5, "Co1–C10": 2.1, "C9–C10": 1.43, "Co1–C12": 2.09, "C10–C12": 1.43, "Co1–C14": 2.1, "C12–C14": 1.43, "Co1–C16": 2.1, "C9–C16": 1.44, "C14–C16": 1.43}, "bader_charge_e": -0.39, "bader_charges_e": {"Co1": -0.17, "C2": 0.02, "C6": 0.06, "C9": -0.08, "C10": -0.11, "C12": -0.12, "C14": -0.1, "C16": -0.12}, "work_function_eV": {"clean": 5.0, "with_it": 4.23}, "d_band_centre_of_the_bonded_atoms_when_clean_eV": -0.72, "moment_of_the_cell_μB": 2.76, "largest_move_of_a_slab_atom_Å": 0.08, "wavenumbers_cm-1": "34 50 60 92 107 130 146 187 218 255 301 316 348 424 551 564 609 757 795 801 808 847 875 885 972 1011 1031 1040 1046 1059 1188 1217 1243 1292 1333 1355 1362 1384 1417 1441 1449 1459 2887 2913 2921 2984 3009 3118 3123 3142 3148", "poses_and_their_eV_above_it_on_the_structures_mesh": [["Co to 2 Al and 2 Co", 0.0], ["Co to 2 Al and 2 Co", 0.02]], "structure_Å": "Co1 0.00 0.00 1.61; C2 2.82 2.14 3.61; H3 3.90 2.33 3.72; H4 2.30 2.64 4.44; H5 2.50 2.60 2.67; C6 2.54 0.63 3.61; H7 3.16 0.13 2.84; H8 2.87 0.20 4.57; C9 1.10 0.27 3.42; C10 -0.03 1.14 3.38; H11 0.01 2.23 3.41; C12 -1.22 0.36 3.27; H13 -2.23 0.74 3.22; C14 -0.83 -1.02 3.24; H15 -1.50 -1.87 3.16; C16 0.59 -1.07 3.32; H17 1.20 -1.98 3.30; Al(s) 1.66 -1.21 0.07; Al(s) -1.69 1.15 0.07; Co(s) -0.84 -1.20 -0.16; Co(s) 0.82 1.14 -0.16"}, "notes_on_the_results": {"doubts": ["It has a moment, but r²SCAN+rVV10 would make the whole slab a magnet. So that method ran without spin, and its energy includes rev-vdW-DF2's change with spin, of -0.03 eV."]}, "run_times": ["a search for a fragment's poses with the learned potential PET-MAD (81 atoms): 601 s on 16 vCPUs (Intel Xeon).", "relaxations with a learned potential, and not DFT (81 atoms): 26 s on one shared H100.", "rev-vdW-DF2 relaxation of a slab, 6 runs (64 to 81 atoms): 17 to 1,907 s each on 16 vCPUs (AMD EPYC, Intel Xeon).", "rev-vdW-DF2 single point on a slab, with a search for lower electronic states, 4 runs (64 to 81 atoms): 11 to 929 s each on 16 vCPUs (AMD EPYC, Intel Xeon).", "r²SCAN+rVV10 single point on a slab, with a search for lower electronic states, 2 runs (64 to 81 atoms): 66 to 158 s each on 16 vCPUs (AMD EPYC, Intel Xeon).", "optB88-vdW single point on a slab, with a search for lower electronic states, 2 runs (64 to 81 atoms): 23 to 869 s each on 16 vCPUs (AMD EPYC, Intel Xeon).", "RPBE single point on a slab, with a search for lower electronic states, 2 runs (64 to 81 atoms): 18 to 384 s each on 16 vCPUs (AMD EPYC).", "rev-vdW-DF2 force constants of an adsorbate by finite differences in the DFT code, 3 runs (81 atoms): 573 to 821 s each on 16 vCPUs (AMD EPYC, Intel Xeon)."]}